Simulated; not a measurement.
{"property": "capture of carriers at a defect's level", "host": "α-quartz SiO₂", "formula": "SiO2", "space_group": "P3_221", "defect": "Tc on a site of Si", "symbol": "Tc_Si", "level": "(+2/+1)", "series": ["Capture at the levels of Tc_Si in α-quartz SiO₂", "Capture at the (+2/+1) level of Tc_Si in α-quartz SiO₂, alone and with a neighbouring defect", "Capture at the (+2/+1) level of defects on a site of Si in α-quartz SiO₂", "Capture at the (+2/+1) level of Tc on a cation's site, in several hosts"], "method": "Every value is calculated by DFT, and not measured, in our plane-wave PAW DFT code. Each is under its method's name: the screened hybrid HSE06; DD-r²SCAN, which is r²SCAN with a share of 1/ε∞ = 0.417 of unscreened exact exchange; the middle-range hybrid HISS; or plain r²SCAN, whose gap is too narrow. The cell has 144 sites, on r²SCAN's lattice, with one mean-value k-point and smooth cutoffs centred on 510 eV (HSE06 and HISS) and 540 eV (DD-r²SCAN and r²SCAN). Each charge's start came from a search of many sites, shapes and spins in r²SCAN and HSE06. HSE06 relaxed those starts. To find two states that a downhill path joins, one charge's structure is then given the other charge and relaxed. Each method relaxed both states at those spins, and followed each along the line through the minima, with closed shells kept unpolarised. Lower electronic states were searched for at both minima's structures, and not at the other points. The points take a looser SCF tolerance than the default, which moved a test's energy by under 0.2 meV. Where the carrier leaves its orbital on the defect, the difference of the two curves is extended as a straight line. Levels have Kumagai and Oba's correction (Phys. Rev. B 89, 195205), and count from that method's own band edges. The ions beyond the cell are added, as a second vibration that a point charge displaces, to the relaxation energies, Huang–Rhys factors, light, barriers and cross-sections. Cross-sections follow Alkauskas, Yan and Van de Walle (Phys. Rev. B 90, 075202), on each method's anharmonic curves. All take HSE06's electron–phonon coupling with the bands within 26 meV of the edge, uncorrected for the cell's charge, and a point charge's Sommerfeld factor at HSE06's harmonic mean mass. That analysis is by our own code. There is no spin–orbit coupling, dispersion term, vibrational entropy or narrowing of the gap by vibrations.", "lab_check": {"result": "This kind missed most of the marks that were set before it was compared with measurements. Only its levels passed. The figures are HSE06's, mostly for Si, Ge and GaN, and no gate oxide or silicon nitride was checked.", "levels": "Passed in HSE06 and DD-r²SCAN, and missed in the other two. 55 of 57 were found, and missed by 0.13 eV on average (10% of the gap), and by up to 0.67. DD-r²SCAN's missed by 0.13, HISS's by 0.18 and r²SCAN's by 0.28. Differences within a host missed by 0.14 eV, which is 90% of their mean size, though those over 0.2 eV had the right sign in 93% of pairs. The only three in oxides (Ga₂O₃ and ZnO) were all about 0.4 eV too shallow (34 to 71% of their depth). HSE06's gaps of GaN and AlN are 8% too narrow, and the other hybrids' 5 to 16% too wide. Oxides' gaps may be further off.", "relaxation_energies": "Missed. 20 were too large by 0.17 eV on average (53% of the measured mean), as an offset and not a factor, and the other hybrids' were larger still. In GaN about 0.07 eV of that comes from how the measured ones are defined. Changes within a host were good to 28%, and those over 0.1 eV had the right sign in 96% of pairs. Ten phonon energies were 37% too low, largely as they leave out the ions beyond the cell.", "light": "Missed. All 16 energies were too low, by 0.45 eV on average (17%; DD-r²SCAN's missed by 12% and HISS's by 11%) and by up to 1.3 in ZnO, though changes over 0.2 eV within a host all had the right sign. Ten widths in GaN were within 11% on average, but their order was unreliable.", "cross_sections": "Missed badly. 30 of 44 got a value. The 16 that release under three times their relaxation energy were off by a median factor of 10, and by up to 10⁵. The other 14 were off by a median factor of about 6,000, and by up to 10¹⁰ or more, nearly all too low, as were all 7 at attractive centres.", "barriers": "Missed. The cross-sections' own had a value for only 11, which missed by 0.02 eV on average, or as much as their size. Of the 16 classical barriers on the curves, 8 were under 0.1 eV, and the rest were 0.12 to 2.3 eV. So a high barrier or a small cross-section here doesn't show that the real capture is slow."}, "known_error": "A random sample, of 69 levels of 25 defects, was repeated in HSE06 in a cell about twice as large, at one k-point. In gaps over 2 eV the levels moved by 0.3% of the gap on average, the relaxation energies by 1.5% of their mean and the barriers by 5% of theirs. In narrower gaps those were 1.3%, 7% and 27%, the last mostly in a few cases. Cross-sections typically moved under twofold, but at worst by over 10⁵ (in Ge). By the later, fuller set of those repeats, about one in nine distances between the minima, and one in seven Huang–Rhys factors, moved by 10% or more. Searching 26 crossings in all coordinates changed their barriers by about 20% of their mean, and lowered 5 by over 0.1 eV. In a small cell, VASP's HSE06 repeated 172 sums of the two relaxation energies to 0.3% of their mean in the wider gaps, and to 0.5% in the narrower. In one more it ended in another electronic state, and was 55% higher. A barrier that rests on an extended curve is rough. Searching 47 defects again, with three times the random moves, found a state that was over 0.1 eV lower at 5 of their 154 stable charges (3%), all in oxides.", "definitions": "Q is the mass-weighted distance along the straight line from the higher charge's minimum (x = 0) to the lower's (x = 1). A charge's relaxation energy is its energy at the other's structure above its own minimum. Its phonon energy is from the cell's curvature along Q about that minimum, and its Huang–Rhys factor counts the phonons in its relaxation. A barrier on the curves is the least classical energy at which the two states meet, with the carrier at its band's edge. Tunnelling or a crossing off the line can make a real activation energy far lower, and a repulsive centre's field adds to it. Marcus's is (released − λ)²/4λ, for the mean relaxation energy λ, where the two are within twofold. A capture is inverted if it releases more than the final charge's relaxation energy. Light's energies are vertical ones, between the level and that band's edge. They're given where they lie in the gap and both charges keep the carrier on the defect, and don't show that it glows. A width is at half height, for a Gaussian. It takes one vibration along the line for all those in the cell, and so is narrower than they would give wherever soft and stiff ones both take part. A cross-section is for direct capture by many phonons alone, into one final structure, and is the coefficient over √(3kT/m), with the density-of-states mass. It leaves out capture through excited or hydrogen-like states, other vibrations, Auger capture and light, so a real one can be far larger. The carrier is taken to be in its band, though many oxides trap holes by themselves. A host's atom between the sites, with an empty site beside it, has sometimes just swung aside by about 1 Å, with its bonds whole. A small v is a vacancy.", "notes_with_values_in_HSE06_unless_they_name_another_method": ["Some of these results are doubtful; see the notes after them."], "band_gap_eV": {"HSE06": 7.82, "DD-r²SCAN": 10.58, "HISS": 8.97, "r²SCAN": 6.61}, "level_above_valence_band_eV": {"HSE06": 0.68, "DD-r²SCAN": 1.69, "HISS": 0.93, "r²SCAN": 0.11}, "distance_between_the_minima_u½Å": {"HSE06": 2.2, "DD-r²SCAN": 2.26, "HISS": 2.21, "r²SCAN": 2.2}, "longest_move_of_an_atom_Å": {"HSE06": 0.26, "DD-r²SCAN": 0.26, "HISS": 0.25, "r²SCAN": 0.26}, "part_of_each_relaxation_energy_from_ions_beyond_the_cell_eV": 0.33, "states": [{"charge": 2, "net_spin_μB": 1, "structure_in_HSE06": "One Tc lies on a 4-fold site of Si, with 4 O at 1.74 to 1.75 Å.", "relaxation_is_a_rough_one_from_an_extended_curve_in": "r²SCAN", "relaxation_energy_eV": {"HSE06": 1.1, "DD-r²SCAN": 1.24, "HISS": 1.19, "r²SCAN": 0.97}, "phonon_energy_meV": {"HSE06": 37, "DD-r²SCAN": 38, "HISS": 38, "r²SCAN": 34}, "Huang_Rhys_factor": {"HSE06": 24.0, "DD-r²SCAN": 26.0, "HISS": 25.0, "r²SCAN": 22.0}}, {"charge": 1, "net_spin_μB": 2, "structure_in_HSE06": "One Tc lies on a 4-fold site of Si, with 4 O at 1.80 Å.", "relaxation_energy_eV": {"HSE06": 1.22, "DD-r²SCAN": 1.34, "HISS": 1.31, "r²SCAN": 1.12}, "phonon_energy_meV": {"HSE06": 41, "DD-r²SCAN": 42, "HISS": 43, "r²SCAN": 39}, "Huang_Rhys_factor": {"HSE06": 24.0, "DD-r²SCAN": 26.0, "HISS": 26.0, "r²SCAN": 23.0}}], "electron_capture": {"reaction": "Tc_Si(+2) + e⁻ → Tc_Si(+1)", "centre": "attractive", "energy_released_eV": {"HSE06": 7.14, "DD-r²SCAN": 8.89, "HISS": 8.04, "r²SCAN": 6.49}, "barrier_on_the_curves_eV": {"HSE06": "over 2.5", "DD-r²SCAN": "over 2.5", "HISS": "over 2.5", "r²SCAN": "over 2.5"}, "Marcus's_barrier_eV": {"HSE06": "over 2.5", "DD-r²SCAN": "over 2.5", "HISS": "over 2.5", "r²SCAN": "over 2.5"}, "emitted_light_eV": {"HSE06": 5.92, "DD-r²SCAN": 7.55, "HISS": 6.74, "r²SCAN": 5.37}, "its_width_at_0_K_eV": {"HSE06": 0.64, "DD-r²SCAN": 0.67, "HISS": 0.66, "r²SCAN": 0.62}, "absorbed_light_that_frees_the_carrier_eV": {"DD-r²SCAN": 10.12}, "doubts_on_the_cross_section": "In HSE06 the capture releases over three times its relaxation energy, where one vibration gives far too little, and other routes usually take over. An attractive centre often captures much faster through its hydrogen-like states.", "direct_multiphonon_cross_section_at_300_K_cm²": {"HSE06": "under 1e-24", "DD-r²SCAN": "under 1e-24", "HISS": "under 1e-24", "r²SCAN": "under 1e-24"}, "in_HSE06": {"coupling_eV_per_u½Å": 0.05, "coupling_taken_at": "Tc_Si(+1)", "Sommerfeld_factor_at_300_K": 51.0}}, "hole_capture": {"reaction": "Tc_Si(+1) + h⁺ → Tc_Si(+2)", "centre": "repulsive", "energy_released_eV": {"HSE06": 0.68, "DD-r²SCAN": 1.69, "HISS": 0.93, "r²SCAN": 0.11}, "barrier_on_the_curves_eV": {"HSE06": 0.05, "DD-r²SCAN": 0.06, "HISS": 0.02}, "Marcus's_barrier_eV": {"HSE06": 0.05, "DD-r²SCAN": 0.03, "HISS": 0.02, "r²SCAN": 0.21}, "emitted_light_eV": {"DD-r²SCAN": 0.46}, "absorbed_light_that_frees_the_carrier_eV": {"HSE06": 1.9, "DD-r²SCAN": 3.03, "HISS": 2.24, "r²SCAN": 1.23}, "doubts_on_the_cross_section": "The coupling along the line is very weak, as it is where symmetry forbids it, so other vibrations, or a band just past the edge, may carry the capture. In HSE06 and DD-r²SCAN the curves cross close to the minimum at which the coupling was taken, where a coupling that is linear in the move vanishes, so the cross-section may be off tenfold or more, mostly by being too small. A point charge overstates the repulsion of so heavy or weakly screened a carrier.", "direct_multiphonon_cross_section_at_300_K_cm²": {"HSE06": "under 1e-24", "DD-r²SCAN": "under 1e-24", "r²SCAN": "under 1e-24"}, "in_HSE06": {"coupling_eV_per_u½Å": 0.0038, "coupling_taken_at": "Tc_Si(+1)", "Sommerfeld_factor_at_300_K": 4.2e-10}}, "agreement_between_methods": {"the_level_lies": {"in the gap's lower half": "HSE06, DD-r²SCAN, HISS and r²SCAN"}, "the_lower_barrier_on_the_curves_is": {"the hole's": "HSE06, DD-r²SCAN, HISS and r²SCAN"}, "the_electron's_capture_is": {"inverted": "HSE06, DD-r²SCAN, HISS and r²SCAN"}, "the_hole's_capture_is": {"not inverted": "HSE06, HISS and r²SCAN", "inverted": "DD-r²SCAN"}, "range_of_λ_among_the_hybrids_as_percent_of_its_mean": 11}, "atoms_in_HSE06": {"orbital_that_takes_the_carrier": "By Löwdin's projections at x = 0.5 and one k-point, which can make like atoms differ, it has 52% on Tc1 (mostly d), 12% on O3 (mostly p), 12% on O4 (mostly p), 9% on O2 (mostly p) and 9% on O1 (mostly p), and 0% on the half of the atoms that is furthest from the defect.", "bonds_and_near_distances_that_change_most_Å_from_+2_to_+1": ["Si3–O1 1.740 → 1.669", "O2–Si4 1.739 → 1.668", "Si2–O4 1.728 → 1.660", "Si1–O3 1.728 → 1.660", "O1–Tc1 1.739 → 1.797", "O2–Tc1 1.739 → 1.797"], "columns": "atom | place at x = 0, in Å from the defect's middle | move to x = 1, in Å | moments at x = 0 and 1, in μB | Bader charges likewise", "nearest_atoms": ["Tc1 | 0.00 0.00 0.00 | 0.00 0.01 0.00 | 0.65 1.35 | 2.62 2.43", "O1 | 1.46 0.39 0.86 | 0.17 -0.03 -0.18 | 0.10 0.15 | -1.09 -1.23", "O2 | -0.40 1.45 -0.87 | -0.12 0.14 0.18 | 0.10 0.15 | -1.09 -1.24", "O3 | -1.09 -0.60 1.23 | 0.03 0.03 0.10 | 0.06 0.13 | -1.10 -1.25", "O4 | 0.02 -1.26 -1.21 | 0.01 0.04 -0.09 | 0.06 0.13 | -1.10 -1.25", "Si1 | -2.65 -0.28 1.89 | 0.05 0.00 0.00 | 0.01 0.01 | 3.34 3.34", "Si2 | 1.09 -2.44 -1.89 | -0.04 0.05 0.01 | 0.01 0.01 | 3.34 3.34", "Si3 | 2.60 -0.33 1.97 | -0.03 0.03 -0.08 | 0.01 0.01 | 3.34 3.34", "Si4 | -1.60 2.08 -1.97 | 0.03 0.00 0.08 | 0.01 0.01 | 3.34 3.34", "O5 | -2.44 3.10 -1.10 | -0.06 0.07 -0.08 | 0.00 0.00 | -1.66 -1.67"]}, "curves_in_HSE06": {"columns": "x | Q in u½Å | the cell's energy in eV above its own minimum, of Tc_Si(+2) | of Tc_Si(+1). Brackets mark a point that the curve leaves out, as one charge's electrons are changing their state there or before it, and a dash one that wasn't obtained.", "points": ["-1.91 | -4.19 | 2.599 | 6.136", "-1.38 | -3.04 | 1.393 | 4.352", "-0.89 | -1.96 | 0.591 | 2.891", "-0.42 | -0.93 | 0.135 | 1.717", "0.00 | 0.00 | 0.000 | 0.888", "0.25 | 0.55 | 0.049 | 0.512", "0.50 | 1.10 | 0.198 | 0.233", "0.75 | 1.65 | 0.444 | 0.059", "1.00 | 2.20 | 0.764 | 0.000", "1.38 | 3.04 | 1.397 | 0.148", "1.77 | 3.89 | (2.149) | 0.607", "2.16 | 4.76 | – | 1.403", "2.58 | 5.66 | – | 2.599"]}, "host_crystal": {"primitive_cell_Å": ["4.9192 0.0000 0.0000", "-2.4596 4.2602 0.0000", "0.0000 0.0000 5.4160"], "supercell_matrix": [[-2, 1, 0], [-2, -3, 0], [2, 1, 2]], "nearest_image_Å": 13, "means_over_directions_in_r²SCAN": {"optical_permittivity": 2.4, "static_permittivity": 4.5, "mean_longitudinal_optical_phonon_meV": 124}, "masses_of_one_band_and_valley_in_HSE06": {"electron": {"density_of_states": 0.49, "harmonic_mean": 0.49}, "hole": {"density_of_states": 4.2, "harmonic_mean": 3.0}}}, "notes_on_the_results": {"notes_with_values_in_HSE06_unless_they_name_another_method": ["A level that involves a strongly relaxed state can depend on the cell. "]}, "run_times": ["HSE06 relaxation and search for lower electronic states in our DFT code, 3 runs (144 atoms): 25 to 29 s each on one H100.", "HSE06 in our DFT code: both charges' relaxations, the points of both curves, and the searches for lower electronic states (144 atoms): 166 s on one H100.", "HSE06 relaxation of the perfect supercell, and band edges in the primitive cell, in our DFT code (144 atoms): 15 s on one H200.", "HSE06 electron–phonon couplings with the band edges in our DFT code (144 atoms): 140 s on one H100.", "DD-r²SCAN in our DFT code: both charges' relaxations, the points of both curves, and the searches for lower electronic states (144 atoms): 259 s on one H100.", "DD-r²SCAN relaxation of the perfect supercell, and band edges in the primitive cell, in our DFT code (144 atoms): 14 s on one H200.", "HISS in our DFT code: both charges' relaxations, the points of both curves, and the searches for lower electronic states (144 atoms): 215 s on one H100.", "HISS relaxation of the perfect supercell, and band edges in the primitive cell, in our DFT code (144 atoms): 24 s on one H200.", "r²SCAN in our DFT code: both charges' relaxations, the points of both curves, and the searches for lower electronic states (144 atoms): 999 s on 32 vCPUs (Intel Xeon).", "r²SCAN relaxation of the perfect supercell, and band edges in the primitive cell, in our DFT code (144 atoms): 10 s on 32 vCPUs (AMD EPYC)."]}